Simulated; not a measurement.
{"formula": "Rb4LiMn3F12", "space_group": "Im-3m", "property": "band gap", "method": {"name": "HSE06, without phonons or spin–orbit coupling", "program": "dft", "known_error": "In our tests HSE06 left no gap in two magnets that are measured to have one of about 1 eV or more."}, "notes": ["The calculation keeps the crystal's symmetry, so it could miss a gap that needs orbitals or charges to order, or atoms to pair.", "The remaining notes are on the crystal's structure and ground state.", "A non-collinear magnetic order, of which none was calculated, may be lower.", "r²SCAN+U can choose the wrong magnetic order, or give one to a crystal that really has none."], "caution": "The crystal's structure or ground state is in some doubt; see the notes after the results.", "values": {"band_gap_eV": 0.0, "sizes_of_the_largest_moments_within_atomic_spheres_μB": {"Mn": 4.01}}, "structure": {"cell": {"a": 8.338}, "sites": [["Rb", "8c", 0.25, 0.25, 0.25], ["Li", "2a", 0, 0, 0], ["Mn", "6b", 0, 0.5, 0.5], ["F", "12d", 0.25, 0, 0.5], ["F", "12e", 0.2606, 0, 0]], "relaxed_in": "r²SCAN+U (U = 1.7 eV on Mn)", "starting_structure": "a calculated one from the Alexandria database"}, "ground_state": {"method": "r²SCAN+U", "program": "dft", "energy_above_hull_meV_per_atom": 16, "band_gap_eV": 0.0, "magnetic_order": "antiferromagnetic"}, "notes_on_the_results": {"notes": ["The remaining notes are on the crystal's structure and ground state.", "In its magnetic order, a distortion strains the crystal by up to 2.0% and shifts atoms by up to 0.03 Å, which is averaged out in the structure that is given.", "The ground state's Fermi level lies about 0.3 eV below a gap of about 3.7 eV, with 2 holes between them for every 40 atoms. A functional without exact exchange, or a high symmetry, can spread out a carrier that the real crystal traps.", "The crystal comes out as a metal with its U, which suits insulators: a U favours moments, and an order of charges or orbitals that would open a gap can be missed."]}, "run_times": {"this_property": ["HSE06 single point with band energies, 2 runs (40 atoms, 32 k-points, bands at 1 k-point, spin-polarised): 57 to 97 s each on 32 vCPUs (Intel Xeon).", "PBEsol+U single point, 2 runs (40 atoms, 4 k-points, spin-polarised): 16 to 17 s each on 4 vCPUs (Intel Xeon).", "PBEsol+U search for the lowest filling of the orbitals (40 atoms, 4 k-points, spin-polarised, light settings): 19 s on 4 vCPUs (Intel Xeon).", "Together these used 86 vCPU-minutes."]}}